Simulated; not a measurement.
{"series": "Adatoms on bare RuO₂(110)", "what_changes": "the adatom", "about": "These values are gathered from the members' own records, and the series may have further members that aren't given here. A pair of members is compared in the methods that have both. The methods disagree on it if two put it in opposite orders, each by more than any stated margin, and it's otherwise too close to tell if one is within that margin. Signs are counted likewise. A percentage is null where the mean size is within the margin. Agreement between methods doesn't show that they're right.", "quantities": [{"quantity": "barrier for hopping, in any other direction, in eV", "methods_and_checks": ["Plane-wave PAW in the DFT code. Sites and paths were searched on a learned potential that was corrected to each member's first method, and were converged in every semilocal one, while any hybrid's values are single points. A barrier for hopping is the highest saddle on the lowest route that was found from the adatom's lowest site to a copy of it, less that site's energy. On flat faces, mostly of metals, r²SCAN+rVV10's barriers have a median error of 26% against 87 measurements, which misses our mark of 20%. Only 9 of them weren't on metals."], "members": [{"member": "H", "rev-vdW-DF2": 2.162, "r²SCAN+rVV10": 2.307, "RPBE": 2.256}, {"member": "F", "rev-vdW-DF2": 2.69, "r²SCAN+rVV10": 2.965}, {"member": "Al", "rev-vdW-DF2": 1.387, "r²SCAN+rVV10": 1.768, "RPBE": 1.523}, {"member": "Si", "rev-vdW-DF2": 1.346, "r²SCAN+rVV10": 1.492, "RPBE": 1.626}, {"member": "Mn", "note": "Its own record lists a doubt.", "rev-vdW-DF2": 1.645, "r²SCAN+rVV10": 1.712, "RPBE": 1.716}, {"member": "Ni", "note": "Its own record lists a doubt.", "rev-vdW-DF2": 1.433, "RPBE": 1.304}, {"member": "Cu", "rev-vdW-DF2": 0.774, "RPBE": 0.722}, {"member": "Ru", "note": "Its own record lists a doubt, and the adatom is only metastable on the surface. A rearranged structure has an adsorption energy of -5.49 eV in rev-vdW-DF2.", "rev-vdW-DF2": 1.929, "RPBE": 2.004}, {"member": "Rh", "note": "Its own record lists a doubt.", "r²SCAN+rVV10": 0.566, "RPBE": 0.692}, {"member": "Ag", "note": "Its own record lists a doubt.", "RPBE": 0.312}, {"member": "Au", "note": "Its own record lists a doubt.", "RPBE": 0.337}], "agreement": {"margin": 0.02, "all methods": {"on_each_member's_sign": {"agree": 9, "disagree": 0}, "on_each_pair's_order": {"agree": 25, "disagree": 4}}, "rev-vdW-DF2 against RPBE": {"on_each_member's_sign": {"agree": 7, "disagree": 0}, "on_each_pair's_order": {"agree": 18, "disagree": 3}, "mean_difference": -0.0679, "mean_absolute_difference_as_percent_of_the_mean_size": 7.5, "mean_absolute_difference_in_changes_between_members_as_percent_of_their_mean_size": 26.2}, "r²SCAN+rVV10 against RPBE": {"on_each_member's_sign": {"agree": 5, "disagree": 0}, "on_each_pair's_order": {"agree": 8, "disagree": 2}, "mean_difference": 0.0064, "mean_absolute_difference_as_percent_of_the_mean_size": 7.2, "mean_absolute_difference_in_changes_between_members_as_percent_of_their_mean_size": 28.2}}}, {"quantity": "adsorption energy, in eV", "methods_and_checks": ["Plane-wave PAW in the DFT code. Sites and paths were searched on a learned potential that was corrected to each member's first method, and were converged in every semilocal one, while any hybrid's values are single points. An adsorption energy is from the clean slab and the free atom, and is negative where the atom binds. Against 26 measured adsorption energies of metal atoms, nearly all on metals, r²SCAN+rVV10's median error is 26% (0.53 eV; always guessing the measured median gives 15%), and it binds too strongly in 21. That misses our mark of 10%."], "members": [{"member": "H", "rev-vdW-DF2": -3.502, "r²SCAN+rVV10": -3.511, "RPBE": -3.237}, {"member": "C", "note": "Its own record lists a doubt, and the adatom is only metastable on the surface. A rearranged structure has an adsorption energy of -7.87 eV in rev-vdW-DF2.", "rev-vdW-DF2": -6.011, "r²SCAN+rVV10": -5.868, "RPBE": -5.552}, {"member": "N", "note": "Its own record lists a doubt, and the adatom is only metastable on the surface. A rearranged structure has an adsorption energy of -4.65 eV in rev-vdW-DF2.", "rev-vdW-DF2": -4.008, "r²SCAN+rVV10": -3.7, "RPBE": -3.804}, {"member": "O", "rev-vdW-DF2": -4.273, "r²SCAN+rVV10": -3.967, "RPBE": -3.776}, {"member": "F", "rev-vdW-DF2": -4.198, "r²SCAN+rVV10": -4.051, "RPBE": -3.677}, {"member": "Al", "rev-vdW-DF2": -4.47, "r²SCAN+rVV10": -4.953, "RPBE": -3.92}, {"member": "Si", "rev-vdW-DF2": -5.598, "r²SCAN+rVV10": -5.72, "RPBE": -5.088}, {"member": "Cl", "rev-vdW-DF2": -3.013, "r²SCAN+rVV10": -2.991, "RPBE": -2.464}, {"member": "Ti", "note": "Its own record lists a doubt, and the adatom is only metastable on the surface.", "rev-vdW-DF2": -8.232, "r²SCAN+rVV10": -7.75}, {"member": "Mn", "note": "Its own record lists a doubt.", "rev-vdW-DF2": -3.793, "r²SCAN+rVV10": -3.934, "RPBE": -3.162}, {"member": "Co", "note": "Its own record lists a doubt.", "rev-vdW-DF2": -3.713, "r²SCAN+rVV10": -3.712, "RPBE": -2.987}, {"member": "Ni", "note": "Its own record lists a doubt.", "rev-vdW-DF2": -3.371, "r²SCAN+rVV10": -3.378, "RPBE": -2.631}, {"member": "Cu", "rev-vdW-DF2": -2.326, "r²SCAN+rVV10": -2.64, "RPBE": -1.765}, {"member": "Mo", "note": "Its own record lists a doubt, and the adatom is only metastable on the surface. A rearranged structure has an adsorption energy of -7.76 eV in rev-vdW-DF2.", "rev-vdW-DF2": -6.469, "r²SCAN+rVV10": -6.307}, {"member": "Ru", "note": "Its own record lists a doubt, and the adatom is only metastable on the surface. A rearranged structure has an adsorption energy of -5.49 eV in rev-vdW-DF2.", "rev-vdW-DF2": -5.296, "r²SCAN+rVV10": -4.331, "RPBE": -4.277}, {"member": "Rh", "note": "Its own record lists a doubt.", "rev-vdW-DF2": -3.636, "r²SCAN+rVV10": -3.254, "RPBE": -2.766}, {"member": "Ag", "note": "Its own record lists a doubt.", "rev-vdW-DF2": -1.627, "r²SCAN+rVV10": -1.717, "RPBE": -1.008}, {"member": "Ta", "note": "Its own record lists a doubt, and the adatom is only metastable on the surface. A rearranged structure has an adsorption energy of -11.43 eV in rev-vdW-DF2.", "rev-vdW-DF2": -9.439, "RPBE": -8.515}, {"member": "W", "note": "Its own record lists a doubt, and the adatom is only metastable on the surface. A rearranged structure has an adsorption energy of -9.90 eV in rev-vdW-DF2.", "rev-vdW-DF2": -8.474, "r²SCAN+rVV10": -6.798}, {"member": "Ir", "note": "Its own record lists a doubt, and the adatom is only metastable on the surface. A rearranged structure has an adsorption energy of -5.64 eV in rev-vdW-DF2.", "rev-vdW-DF2": -5.253, "r²SCAN+rVV10": -4.404}, {"member": "Pt", "note": "Its own record lists a doubt.", "rev-vdW-DF2": -3.536, "r²SCAN+rVV10": -3.47, "RPBE": -2.617}, {"member": "Au", "note": "Its own record lists a doubt.", "rev-vdW-DF2": -1.845, "r²SCAN+rVV10": -1.887, "RPBE": -1.146}], "agreement": {"margin": 0.02, "all methods": {"on_each_member's_sign": {"agree": 22, "disagree": 0}, "on_each_pair's_order": {"agree": 211, "disagree": 14, "too_close_to_tell": 2}}, "r²SCAN+rVV10 against rev-vdW-DF2": {"on_each_member's_sign": {"agree": 21, "disagree": 0}, "on_each_pair's_order": {"agree": 199, "disagree": 10, "too_close_to_tell": 1}, "mean_difference": 0.205, "mean_absolute_difference_as_percent_of_the_mean_size": 7.3, "mean_absolute_difference_in_changes_between_members_as_percent_of_their_mean_size": 24.4}, "RPBE against rev-vdW-DF2": {"on_each_member's_sign": {"agree": 18, "disagree": 0}, "on_each_pair's_order": {"agree": 146, "disagree": 6, "too_close_to_tell": 1}, "mean_difference": 0.626, "mean_absolute_difference_as_percent_of_the_mean_size": 15.3, "mean_absolute_difference_in_changes_between_members_as_percent_of_their_mean_size": 13.6}}}, {"quantity": "barrier for hopping, in the easiest direction, in eV", "methods_and_checks": ["Plane-wave PAW in the DFT code. Sites and paths were searched on a learned potential that was corrected to each member's first method, and were converged in every semilocal one, while any hybrid's values are single points. A barrier for hopping is the highest saddle on the lowest route that was found from the adatom's lowest site to a copy of it, less that site's energy. On flat faces, mostly of metals, r²SCAN+rVV10's barriers have a median error of 26% against 87 measurements, which misses our mark of 20%. Only 9 of them weren't on metals."], "members": [{"member": "N", "note": "Its own record lists a doubt, and the adatom is only metastable on the surface. A rearranged structure has an adsorption energy of -4.65 eV in rev-vdW-DF2.", "rev-vdW-DF2": 1.298, "r²SCAN+rVV10": 1.689, "RPBE": 1.643}, {"member": "O", "rev-vdW-DF2": 1.146, "r²SCAN+rVV10": 1.447, "RPBE": 1.338}, {"member": "F", "rev-vdW-DF2": 0.938, "r²SCAN+rVV10": 1.203, "RPBE": 1.023}, {"member": "Al", "rev-vdW-DF2": 0.514, "r²SCAN+rVV10": 0.891, "RPBE": 0.479}, {"member": "Si", "rev-vdW-DF2": 0.508, "r²SCAN+rVV10": 0.536, "RPBE": 0.771}, {"member": "Cl", "rev-vdW-DF2": 0.457, "r²SCAN+rVV10": 0.621, "RPBE": 0.564}, {"member": "Ti", "note": "Its own record lists a doubt, and the adatom is only metastable on the surface.", "rev-vdW-DF2": 1.281, "r²SCAN+rVV10": 1.228}, {"member": "Co", "note": "Its own record lists a doubt.", "r²SCAN+rVV10": 0.476}, {"member": "Ni", "note": "Its own record lists a doubt.", "rev-vdW-DF2": 0.37, "r²SCAN+rVV10": 0.326, "RPBE": 0.373}, {"member": "Cu", "rev-vdW-DF2": 0.285, "r²SCAN+rVV10": 0.221, "RPBE": 0.217}, {"member": "Rh", "note": "Its own record lists a doubt.", "r²SCAN+rVV10": 0.322, "RPBE": 0.435}, {"member": "Ag", "note": "Its own record lists a doubt.", "rev-vdW-DF2": 0.232, "r²SCAN+rVV10": 0.082, "RPBE": 0.079}, {"member": "Au", "note": "Its own record lists a doubt.", "rev-vdW-DF2": 0.278, "r²SCAN+rVV10": 0.325, "RPBE": 0.334}], "agreement": {"margin": 0.02, "all methods": {"on_each_member's_sign": {"agree": 12, "disagree": 0}, "on_each_pair's_order": {"agree": 56, "disagree": 4, "too_close_to_tell": 5}}, "rev-vdW-DF2 against r²SCAN+rVV10": {"on_each_member's_sign": {"agree": 11, "disagree": 0}, "on_each_pair's_order": {"agree": 49, "disagree": 2, "too_close_to_tell": 4}, "mean_difference": -0.115, "mean_absolute_difference_as_percent_of_the_mean_size": 22.0, "mean_absolute_difference_in_changes_between_members_as_percent_of_their_mean_size": 35.4}, "RPBE against r²SCAN+rVV10": {"on_each_member's_sign": {"agree": 11, "disagree": 0}, "on_each_pair's_order": {"agree": 49, "disagree": 3, "too_close_to_tell": 3}, "mean_difference": -0.037, "mean_absolute_difference_as_percent_of_the_mean_size": 15.9, "mean_absolute_difference_in_changes_between_members_as_percent_of_their_mean_size": 29.7}}}]}